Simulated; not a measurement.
{"step": "WOF4* → WF4* + O*", "covered_by": "N(CH3)2*, 4 in the cell, or 3.2 a nm²", "face": "tetragonal WSi₂(112)", "about": "Part of a network of reactions for the thermal atomic layer deposition of WSi2 on itself. The slab was cut from the crystal at rev-vdW-DF2's lattice (a = 3.226, c = 7.858 Å), and is 8.4 Å thick, with its lowest 57% of atoms held and Si outermost. In rev-vdW-DF2 it had the lowest surface energy of 19 endings of 9 low-index faces that aren't polar, each in its smallest cell, at chemical potentials midway between those of the film's equilibria with its two neighbouring solids. In rev-vdW-DF2's tests of this slab with Cl, CO and an adatom, a finer k-mesh than the energies' moved an energy of adsorption by up to 0.005 eV (0.3%), a wider cell (where the site was the same) by 0.04 eV (2.4%), and more held layers by 0.09 eV (5.5%), where the percentages are of those energies' mean size. Its outer atoms shift off their symmetric places, in patterns that lie within 0.02 eV a cell of one another. The film is taken to be this form of the crystal, though it may grow in another, or be amorphous.", "method": "Plane-wave PAW DFT in our DFT code. rev-vdW-DF2 made the structures and vibrations, from starts that learned potentials proposed, and r²SCAN+rVV10, optB88-vdW and RPBE are single points on those structures. optB88-vdW is close kin to rev-vdW-DF2, so their agreement shows little. RPBE has no dispersion, so it binds large fragments too weakly, to the slab and to each other. A star marks what is adsorbed. Energies are electronic, with no zero-point energy unless they say so. PET-MAD ran with D3 dispersion. The slab is W24Si60, with its lowest 48 atoms held, in a cell of 1.24 nm² by 27.5 Å, with a dipole correction. Its k-mesh is 2×2 shifted for structures and 3×3 for energies, which are extrapolated from a Gaussian smearing of 0.2 eV. Each energy had a search for lower electronic states. rev-vdW-DF2's also tested for a magnet, and the other methods have spin only where it found one. In a bond or a structure the slab's atoms are marked (s) and the layer's (l), and z is from the slab's highest atom under the layer alone. Atoms count as bonded within 1.22 times the sum of their covalent radii plus 0.1 Å, and hollows of different stacking aren't told apart. Wavenumbers are with the slab held still, so by the reduced mass the stretch of a bond to one of its atoms is too low, by up to about half where that atom is much the lighter. The layer is held still too, so the stretch of a heavy atom's bond to one of its light atoms can be several times too low. The layer's copies are spectators, and whatever the equation names is added to them. Every structure has that same count, which stay whole on the slab but are arranged anew, and its energy is taken against the layer alone, as its own search arranged it, which needn't be the lowest way. What is added can squeeze the spectators into the rest of a small cell, which can cost more than on a wide face at this coverage. Only a metal atom that is added, bare or in a complex, may bond to spectators, and not if one of its ligands is their like. Any other bond to one counts as another species, and so as another step. Whether such a layer would form, or last at a process's temperature, isn't tested here. Each reactant and product is at its lowest found, in a cell of its own with the whole layer. But WOF4* was sought by landing the free molecule, so a lower form may lie behind a barrier. A path may pass through such a form, and the values still count from the given one.", "the_layer_alone_in_rev-vdW-DF2": {"copies_by_their_bonds": {"N to 1 Si": 4}}, "search": "The learned potential PET-MAD began 36 scans and 80 guesses with the bonds half made, tried tops in 96 further arrangements of the spectators, and refined the lowest. DFT tried 3 of its lowest paths, and a lower one may exist. Moves between sites, of the spectators too, are taken to be faster than the step.", "known_errors": ["Against 15 barriers of small molecules on Ru, Rh, Ir and NiAl, derived from measurements (three are those of functionals that match molecular beams, one of them RPBE), the mean absolute error was 0.41 eV (46% of the mean size) in rev-vdW-DF2, 0.50 (55%) in r²SCAN+rVV10, 0.35 (39%) in optB88-vdW and 0.16 (18%) in RPBE. On average rev-vdW-DF2 put the 7 from the gas 0.56 eV (77%) too low, the 5 splittings on the surface 0.29 eV (31%) too low and the 3 recombinations 0.28 eV (22%) too high. In rev-vdW-DF2, 29 differences between them of over 0.2 eV (0.87 on average) were 58% off, and 86% had the right sign. So rev-vdW-DF2 missed our pass mark (0.2 eV and 25%, with differences under 50% off and 85% right in sign). RPBE met it. Trends between faces are barely tested. No measured case had a halogen, a precursor or a large ligand, or was on Mo or a silicide.", "In all 26 whole reactions that were checked against tabulated enthalpies (of metal halides, carbonyls and RuO₄), all four methods put the way from the gaseous precursor to the film too far uphill, by a mean 1.6 to 1.9 eV a molecule (47% to 57% of the mean size). Their spread doesn't show this error, and how it's shared among the steps is unknown.", "That check is of clean faces. Among spectators only two values were checked, water's binding among O on Ru and CO's barrier to burning among O on Rh (with 0.44 of a layer, against the measured 0.5), and the mean absolute error was 0.18 eV (20% of the mean size) in rev-vdW-DF2, 0.33 (37%) in r²SCAN+rVV10, 0.18 (21%) in optB88-vdW and 0.27 (30%) in RPBE. These are too few for a pass.", "A lower arrangement may exist. A fragment that is no step's reactant has seldom had such a start.", "Of 161 random states and tops on covered faces, a search twice as long from another seed found one lower by over 0.1 eV for 29 (18%), by 1.12 eV at most, and only a higher one for 25. It found one for 1 of the 2 that had none.", "In 14 random cases with no spin in the narrower cells, VASP's r²SCAN+rVV10 gave the saddles' heights over their two ends within 0.008 eV of this program's on average (1.0% of their mean size), and 0.04 eV at worst."], "outcome": "On the lowest proposed path DFT couldn't converge this step's saddle, so the barrier is only an estimate, which may be too high or too low. The top is no stationary point: DFT relaxed it with its reacting coordinates held where PET-MAD's path was highest, and with springs on any other bond within the adsorbate that was about to part. ", "in_rev-vdW-DF2": {"apart": {"WOF4*": "O to 1 Si"}, "at_the_top": {"bonds_to_the_slab_Å": {"W1–W(s)": [2.63], "W1–Si(s)": [2.69, 2.91], "F2–Si(s)": [1.71], "O6–Si(s)": [1.78, 1.78]}, "own_bonds_Å": {"W1–F2": 2.41, "W1–F3": 1.91, "W1–F4": 1.87, "W1–F5": 1.91, "W1–O6": 2.28}, "bader_charge_e": -2.37, "bader_charges_e": {"W1": 1.91, "F2": -0.83, "F3": -0.64, "F4": -0.61, "F5": -0.65, "O6": -1.54}, "work_function_eV": {"the_layer_alone": 3.76, "with_it": 4.0}, "wavenumbers_cm-1": "61i 63 82 103 109 134 154 194 220 275 320 345 471 507 533 565 585 626", "to_the_nearest_spectators_Å": ["F5–H(l) 2.41", "F2–H(l) 2.72", "F3–C(l) 2.79"]}}, "notes": ["The clean face's top is no saddle.", "Past the top further bonds part, to give WF3* + F* + O*, so the path doesn't end at the equation's products.", "In RPBE the reactant lies above the free molecule at this structure, so barriers and rates from that state mean little there."], "doubts": ["The barrier to getting through the layer from the gas has no estimate here, and may be what limits this step."], "notes_on_the_results": {"doubts": ["The top, with the layer, moves an atom of the slab by about 0.88 Å, so it doesn't simply lie on the face as that was cut."]}, "run_times": ["a search for a fragment's layers with the learned potential PET-MAD (165 atoms): 5,395 s on 16 vCPUs (AMD EPYC).", "anneals by molecular dynamics, and relaxations with a learned potential, and not DFT (120 atoms): 59 s on one shared H100.", "relaxations with a learned potential, and not DFT (120 atoms): 2 s on one shared H100.", "rev-vdW-DF2 relaxation of a slab in our DFT code, 5 runs (120 atoms): 249 to 315 s each on 16 vCPUs (AMD EPYC, Intel Xeon).", "rev-vdW-DF2 single point on a slab in our DFT code, with a search for lower electronic states, 4 runs (120 to 126 atoms): 23 to 461 s each on 16 vCPUs (AMD EPYC, Intel Xeon).", "a search for a fragment's poses with the learned potential PET-MAD (90 atoms): 1,081 s on 16 vCPUs (AMD EPYC).", "a search for a step's saddles with the learned potential PET-MAD, 2 runs (90 to 126 atoms): 4,609 to 4,819 s each on 16 vCPUs (AMD EPYC, Intel Xeon).", "a search for a fragment's poses among spectators with the learned potential PET-MAD (126 atoms): 509 s on 16 vCPUs (AMD EPYC).", "rev-vdW-DF2 search for a saddle and its ends in our DFT code, with the learned potential PET-MAD choosing the steps (126 atoms): 20,703 s on 16 vCPUs (Intel Xeon).", "r²SCAN+rVV10 single point on a slab in our DFT code, with a search for lower electronic states, 2 runs (120 to 126 atoms): 213 to 355 s each on 16 vCPUs (Intel Xeon).", "optB88-vdW single point on a slab in our DFT code, with a search for lower electronic states, 2 runs (120 to 126 atoms): 87 to 110 s each on 16 vCPUs (Intel Xeon).", "RPBE single point on a slab in our DFT code, with a search for lower electronic states, 2 runs (120 to 126 atoms): 39 to 112 s each on 16 vCPUs (AMD EPYC, Intel Xeon).", "rev-vdW-DF2 force constants of an adsorbate by finite differences in our DFT code (126 atoms): 1,437 s on 16 vCPUs (Intel Xeon)."]}